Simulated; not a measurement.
{"material": "amorphous SiO₂/largely crystalline HfO₂ with an oxide layer of 50% La and 50% Pm", "family": "dipole layers between amorphous silica and largely crystalline hafnia", "design": {"dopant": "La", "codopant": "Pm", "share": 50}, "added_cations_1e14_per_cm2": {"La": 3.63, "Pm": 3.63}, "method": "Learned potentials made this structure. NEP89 quenched the two films, and PET-MAD relaxed them, and then, with every mass set to 25 u, melted the middle of the stack at 5000 K, held it at 3200 K for 4.5 ps, cooled it to 1400 K in 9 ps and then to 100 K, and relaxed it. r²SCAN in our DFT code at 500 eV (PAW, Γ point, dipole correction) then relaxed it for up to 12 steps, towards 0.12 eV/Å. Atoms tagged 0 stayed where the potentials put them, and those tagged 2 moved as one body. The undoped stacks' and crystalline oxides' values were calculated beforehand in our DFT code, with the same PAW files. A threshold shift is the vacuum step of a blank, which is the same stack with a layer of HfO₂, less this stack's. The learned potential is poor for open 4f shells, so it melted La in place of Pm, and only the DFT relaxation tells the two apart. There Pm is trivalent, with its 4f electrons held in the core, so their levels are left out of the gap.", "check_against_measurements": "This method missed its check: for six elements, differences between mean shifts were 0.32 V off, where 0.25 was allowed and predicting no change gives 0.44. That supports a large change's direction, and not its size. The other quantities are unchecked. No measured shift was compared for Pm.", "limits": "There is no silicon channel, gate metal or fixed charge, and the layer was put at the interface by hand. The potentials have no explicit long-range electrostatics. PET-MAD's energies favour large dipoles more than r²SCAN's do, so it probably exaggerates differences between layers. The slab's free faces can set its gap. The melt's height is fixed by an assumed volume for each oxide, which the added thickness mostly repeats.", "note": "This is one small glass. Its step scatters from glass to glass by 0.6 to 1.2 V, depending on the layer, so only the mean of many is a prediction. A state's shares are as our DFT code divides it among the atoms, and another division would give other shares.", "caution": "Some of these results are doubtful; see the notes after them.", "zero_of_the_shifts": "The blank only adds HfO₂ to HfO₂, which should shift nothing, yet its vacuum step lies 0.26 ± 0.05 V from that of the stack with no layer, for an unknown cause. So the zero of these shifts is unsure by about that much, and those from the blank were mostly more negative than the measured ones.", "threshold_shift_of_all_cells_V": {"mean": -0.675, "standard_error": 0.064, "cells": 128, "mean_from_the_stack_with_no_layer": -0.411}, "r2SCAN": {"vacuum_step_hafnia_less_silica_eV": -0.544, "slab_gap_eV": 4.022, "highest_filled_state_shares": {"O": 0.95, "Si": 0.0, "Hf": 0.05, "Pm": 0.0, "La": 0.0}, "lowest_empty_state_shares": {"O": 0.5, "Si": 0.06, "Hf": 0.02, "Pm": 0.18, "La": 0.24}, "threshold_shift_V": -0.431, "largest_force_left_eV_per_angstrom": 0.106, "dopants": {"La": {"effective_coordination_number": 5.11, "oxygen_bond_angstrom": 2.395, "share_of_its_oxygens_on_Si": 0.41, "share_of_its_oxygens_on_Hf": 0.71}, "Pm": {"effective_coordination_number": 5.27, "oxygen_bond_angstrom": 2.371, "share_of_its_oxygens_on_Si": 0.5, "share_of_its_oxygens_on_Hf": 0.59}}, "Si_O_Si_bridges": 41, "oxygens_on_one_Si": 14, "O_O_bonds": 0}, "structure_from_the_learned_potentials": {"cell_angstrom": [10.5, 10.5, 30.0], "elements": "O O O O O O Si O Si Si Si O O O O O Si Si Si O O O O O O Si Si Si O O O Si O O O O Si O O O O Si O O O O Si Si O O Si Si O O Si O O O O O Si Si Si Si O O O Si O O O Si O O Hf O O Hf O Hf O O O Hf O Hf O O O O Hf O Hf Hf Hf Hf O O O O O O Hf O O O Hf O Hf O O O O Hf O O Hf Hf O O O Hf O O Hf O Hf O O O Hf Hf O O O Hf Hf O O O O Hf O O O O Pm O O O O La O Pm La La Pm Pm O La O O O O", "tags": "10111001101101000101001001100010000101111001000010001111001111100101010121112212222122111221211121121122211112112222121221122112211122122111222111111111111111111111", "positions_angstrom": [[7.777, 2.59, 10.142], [5.072, 6.774, 6.751], [4.75, 6.884, 10.28], [8.219, 4.318, 11.966], [0.544, 9.162, 12.734], [7.881, 7.636, 6.414], [1.552, 8.604, 6.756], [5.959, 9.02, 11.053], [4.579, 5.3, 9.896], [4.148, 9.952, 6.589], [7.22, 10.01, 11.546], [3.852, 4.555, 11.176], [2.979, 3.093, 6.658], [2.854, 5.149, 15.973], [3.766, 5.393, 8.481], [9.77, 1.144, 8.846], [4.413, 2.364, 6.89], [4.377, 5.092, 15.374], [8.202, 1.289, 9.25], [6.093, 4.627, 9.854], [1.189, 4.68, 8.24], [5.832, 3.13, 6.582], [3.705, 2.255, 12.704], [2.469, 7.542, 7.621], [9.342, 5.638, 5.693], [9.688, 5.068, 11.715], [3.174, 0.815, 12.116], [9.357, 4.074, 6.14], [6.7, 7.83, 8.606], [0.802, 9.751, 7.62], [1.155, 6.574, 10.118], [0.252, 5.694, 9.101], [4.373, 0.968, 6.042], [9.897, 6.681, 8.101], [2.63, 5.498, 6.158], [7.261, 6.811, 10.96], [3.447, 0.871, 9.043], [6.0, 3.307, 12.088], [0.522, 9.972, 10.293], [7.184, 7.234, 13.649], [9.48, 6.647, 12.196], [7.42, 2.819, 6.862], [1.883, 1.278, 8.86], [0.429, 4.712, 12.656], [0.444, 3.66, 6.052], [4.423, 2.023, 8.478], [1.805, 4.212, 6.783], [0.62, 0.262, 8.859], [8.344, 8.942, 12.055], [3.784, 10.035, 8.182], [9.432, 7.019, 6.56], [6.34, 7.835, 7.028], [3.604, 10.041, 12.973], [9.779, 4.861, 10.11], [6.167, 7.688, 10.143], [0.86, 0.19, 15.465], [8.34, 2.939, 5.454], [7.462, 1.465, 7.795], [0.412, 2.122, 17.115], [3.767, 0.666, 10.599], [4.431, 3.654, 12.453], [8.02, 7.374, 12.292], [10.346, 1.417, 15.767], [3.541, 6.37, 7.206], [8.438, 3.956, 7.538], [7.656, 0.052, 10.085], [2.795, 9.296, 5.884], [7.035, 3.786, 10.9], [5.598, 9.187, 6.464], [9.475, 0.862, 12.224], [0.24, 7.899, 6.017], [0.3, 0.034, 11.86], [7.764, 3.04, 22.528], [3.801, 8.382, 20.862], [4.884, 8.248, 19.239], [1.704, 7.132, 14.495], [7.763, 10.041, 22.529], [3.925, 1.286, 23.026], [0.984, 3.59, 19.504], [1.26, 6.535, 24.121], [7.807, 1.288, 24.486], [10.292, 6.537, 22.727], [10.291, 3.037, 22.729], [10.399, 8.703, 18.573], [2.554, 4.786, 24.497], [1.26, 3.035, 24.121], [6.422, 7.152, 19.673], [1.157, 0.019, 18.582], [9.079, 1.38, 20.864], [7.807, 4.788, 24.484], [6.514, 3.035, 24.115], [7.711, 5.36, 18.08], [9.177, 4.786, 23.013], [5.205, 1.302, 19.159], [7.648, 2.965, 20.436], [7.902, 10.168, 20.43], [0.114, 1.286, 24.541], [4.739, 6.707, 15.284], [9.082, 10.434, 18.752], [5.368, 1.285, 24.546], [8.882, 8.521, 17.078], [4.335, 4.512, 13.818], [1.26, 10.035, 24.121], [0.113, 4.787, 24.543], [2.514, 6.539, 22.539], [6.55, 1.198, 20.685], [2.667, 2.936, 20.346], [8.674, 4.724, 20.858], [7.078, 3.515, 17.334], [10.29, 10.035, 22.73], [10.339, 2.508, 14.582], [3.875, 1.244, 20.902], [5.038, 10.036, 22.734], [6.514, 6.534, 24.114], [2.554, 1.289, 24.498], [5.367, 8.284, 24.546], [7.603, 10.229, 17.146], [9.177, 1.286, 23.014], [1.298, 1.334, 20.672], [2.512, 3.04, 22.538], [7.765, 6.539, 22.528], [8.261, 6.398, 19.851], [1.166, 8.179, 17.06], [2.555, 8.288, 24.495], [3.926, 8.285, 23.024], [8.791, 8.362, 20.694], [2.886, 7.375, 16.282], [5.367, 4.785, 24.546], [7.806, 8.287, 24.483], [3.583, 7.131, 18.222], [2.383, 10.144, 20.366], [10.473, 1.83, 19.142], [0.113, 8.284, 24.543], [5.038, 3.035, 22.734], [8.62, 2.735, 18.672], [6.514, 10.034, 24.116], [9.178, 8.285, 23.013], [6.563, 9.063, 15.986], [7.996, 3.629, 15.601], [1.178, 8.539, 20.219], [5.038, 6.535, 22.732], [3.925, 4.785, 23.025], [2.512, 10.042, 22.539], [3.434, 4.726, 20.837], [9.56, 6.353, 15.298], [10.094, 6.744, 19.052], [5.27, 8.966, 14.101], [6.047, 3.253, 19.274], [3.624, 9.15, 15.849], [6.697, 0.361, 12.798], [5.49, 4.407, 16.304], [7.464, 6.62, 16.075], [6.456, 9.789, 18.955], [1.874, 6.312, 20.164], [2.674, 0.544, 16.904], [10.359, 8.562, 15.003], [8.161, 2.176, 13.679], [0.555, 4.751, 15.06], [3.482, 2.245, 18.558], [1.675, 7.304, 12.09], [6.34, 1.429, 17.344], [1.577, 1.017, 12.079], [3.864, 10.093, 18.817], [8.827, 0.734, 15.794]]}, "structure_after_r2SCAN": {"cell_angstrom": [10.5, 10.5, 30.0], "elements": "O O O O O O Si O Si Si Si O O O O O Si Si Si O O O O O O Si Si Si O O O Si O O O O Si O O O O Si O O O O Si Si O O Si Si O O Si O O O O O Si Si Si Si O O O Si O O O Si O O Hf O O Hf O Hf O O O Hf O Hf O O O O Hf O Hf Hf Hf Hf O O O O O O Hf O O O Hf O Hf O O O O Hf O O Hf Hf O O O Hf O O Hf O Hf O O O Hf Hf O O O Hf Hf O O O O Hf O O O O Pm O O O O La O Pm La La Pm Pm O La O O O O", "tags": "10111001101101000101001001100010000101111001000010001111001111100101010121112212222122111221211121121122211112112222121221122112211122122111222111111111111111111111", "positions_angstrom": [[7.873, 2.61, 10.106], [5.072, 6.774, 6.751], [4.76, 6.761, 10.333], [8.211, 4.297, 11.934], [0.511, 9.14, 12.606], [7.881, 7.636, 6.414], [1.552, 8.604, 6.756], [5.961, 8.9, 11.066], [4.587, 5.185, 9.87], [4.148, 9.952, 6.589], [7.239, 9.93, 11.47], [3.876, 4.296, 11.052], [2.979, 3.093, 6.658], [2.849, 5.089, 15.674], [3.766, 5.393, 8.481], [9.77, 1.144, 8.846], [4.413, 2.364, 6.89], [4.388, 5.051, 15.123], [8.202, 1.289, 9.25], [6.116, 4.569, 9.783], [1.189, 4.68, 8.24], [5.832, 3.13, 6.582], [3.811, 2.013, 12.73], [2.469, 7.542, 7.621], [9.342, 5.638, 5.693], [9.714, 5.013, 11.666], [3.166, 0.652, 12.058], [9.357, 4.074, 6.14], [6.7, 7.83, 8.606], [0.802, 9.751, 7.62], [1.175, 6.563, 10.091], [0.252, 5.694, 9.101], [4.373, 0.968, 6.042], [9.897, 6.681, 8.101], [2.63, 5.498, 6.158], [7.304, 6.697, 10.862], [3.447, 0.871, 9.043], [6.048, 3.122, 11.961], [0.584, 9.916, 10.24], [7.241, 7.306, 13.492], [9.523, 6.578, 12.161], [7.42, 2.819, 6.862], [1.883, 1.278, 8.86], [0.432, 4.514, 12.529], [0.444, 3.66, 6.052], [4.423, 2.023, 8.478], [1.805, 4.212, 6.783], [0.62, 0.262, 8.859], [8.434, 8.868, 11.78], [3.784, 10.035, 8.182], [9.432, 7.019, 6.56], [6.34, 7.835, 7.028], [3.51, 9.733, 12.713], [9.754, 4.85, 10.055], [6.168, 7.586, 10.13], [0.876, 0.09, 15.035], [8.34, 2.939, 5.454], [7.462, 1.465, 7.795], [0.45, 1.988, 16.714], [3.807, 0.625, 10.566], [4.477, 3.427, 12.339], [8.094, 7.328, 12.141], [10.362, 1.301, 15.36], [3.541, 6.37, 7.206], [8.438, 3.956, 7.538], [7.51, 0.075, 10.014], [2.795, 9.296, 5.884], [7.073, 3.767, 10.843], [5.598, 9.187, 6.464], [9.436, 0.823, 11.983], [0.24, 7.899, 6.017], [0.291, 0.018, 11.776], [7.877, 2.948, 22.057], [3.964, 8.245, 20.387], [4.961, 8.155, 18.724], [1.692, 7.036, 14.159], [7.876, 9.949, 22.058], [4.038, 1.194, 22.554], [1.048, 3.505, 19.061], [1.373, 6.444, 23.65], [7.92, 1.196, 24.015], [10.405, 6.446, 22.256], [10.404, 2.945, 22.258], [10.446, 8.616, 18.279], [2.667, 4.694, 24.026], [1.373, 2.944, 23.65], [6.587, 7.092, 18.927], [1.195, -0.086, 18.213], [9.163, 1.302, 20.417], [7.92, 4.696, 24.013], [6.627, 2.943, 23.644], [7.899, 5.148, 17.72], [9.29, 4.695, 22.542], [5.267, 1.198, 18.746], [7.706, 2.888, 19.998], [7.967, 10.11, 19.992], [0.227, 1.194, 24.07], [4.704, 6.654, 14.869], [9.141, 10.376, 18.326], [5.48, 1.193, 24.076], [8.884, 8.386, 16.809], [4.394, 4.337, 13.648], [1.373, 9.943, 23.65], [0.226, 4.695, 24.072], [2.626, 6.447, 22.068], [6.627, 1.129, 20.266], [2.739, 2.876, 19.877], [8.77, 4.619, 20.405], [7.101, 3.377, 16.964], [10.403, 9.944, 22.259], [10.285, 2.477, 14.269], [3.959, 1.16, 20.438], [5.151, 9.944, 22.263], [6.627, 6.443, 23.643], [2.668, 1.197, 24.027], [5.48, 8.193, 24.075], [7.642, 10.139, 16.784], [9.29, 1.194, 22.542], [1.388, 1.258, 20.252], [2.625, 2.948, 22.067], [7.878, 6.448, 22.057], [8.411, 6.282, 19.389], [1.173, 8.131, 16.698], [2.668, 8.196, 24.024], [4.039, 8.194, 22.553], [8.913, 8.299, 20.161], [2.842, 7.319, 15.908], [5.48, 4.694, 24.075], [7.919, 8.195, 24.012], [3.546, 7.024, 17.849], [2.472, 10.072, 19.927], [10.538, 1.741, 18.738], [0.226, 8.193, 24.072], [5.151, 2.944, 22.263], [8.65, 2.585, 18.234], [6.627, 9.943, 23.644], [9.291, 8.194, 22.542], [6.524, 8.929, 15.764], [7.853, 3.481, 15.18], [1.3, 8.452, 19.852], [5.152, 6.443, 22.261], [4.038, 4.694, 22.554], [2.625, 9.95, 22.068], [3.532, 4.642, 20.368], [9.558, 6.158, 15.09], [10.29, 6.601, 18.71], [5.335, 8.82, 13.891], [6.073, 3.155, 18.868], [3.669, 9.054, 15.496], [6.728, 0.183, 12.791], [5.522, 4.502, 16.112], [7.442, 6.508, 15.874], [6.499, 9.746, 18.572], [2.064, 6.292, 19.717], [2.679, 0.456, 16.494], [10.268, 8.383, 14.733], [8.138, 2.092, 13.434], [0.586, 4.645, 14.766], [3.533, 2.14, 18.099], [1.965, 7.576, 11.88], [6.376, 1.33, 16.913], [1.59, 0.977, 12.032], [3.93, 9.988, 18.359], [8.846, 0.597, 15.378]]}, "notes_on_the_results": {"known_limit": "Where our DFT code holds a lanthanide's 4f shell in the core, it uses pslibrary's PAW files with an added f projector. That projector was set by agreement with VASP, so a repeat in VASP isn't wholly independent. "}, "run_times": ["melt and quench of 2 cells with the learned potential PET-MAD, 64 runs (164 atoms): 2,078 to 4,706 s each on 4 vCPUs (AMD EPYC, Intel Xeon).", "r²SCAN relaxation in our DFT code, 128 runs (164 atoms): 149 to 1,070 s each on 16 vCPUs (AMD EPYC, Intel Xeon).", "HSE06 single point in our DFT code, 4 runs (164 atoms): 526 to 915 s each on 16 vCPUs (AMD EPYC, Intel Xeon)."]}